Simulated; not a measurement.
{"material": "amorphous SiO₂/largely crystalline HfO₂ with an oxide layer of 75% P and 25% Zr", "family": "dipole layers between amorphous silica and largely crystalline hafnia", "design": {"dopant": "Zr", "codopant": "P", "share": 75}, "added_cations_1e14_per_cm2": {"P": 5.44, "Zr": 1.81}, "method": "Learned potentials made this structure. NEP89 quenched the two films, and PET-MAD relaxed them, and then, with every mass set to 25 u, melted the middle of the stack at 5000 K, held it at 3200 K for 4.5 ps, cooled it to 1400 K in 9 ps and then to 100 K, and relaxed it. r²SCAN at 500 eV (PAW, Γ point, dipole correction) then relaxed it for up to 12 steps, towards 0.12 eV/Å. Atoms tagged 0 stayed where the potentials put them, and those tagged 2 moved as one body. The undoped stacks' and crystalline oxides' values were calculated beforehand in the DFT code, with the same PAW files. A threshold shift is the vacuum step of a blank, which is the same stack with a layer of HfO₂, less this stack's. In trials with P alone, no chain of bonds joined the silica to the hafnia in 3 of 16 cells. The shift of such a cell is that of two separate faces with the oxide between them, and not of a bonded gate stack.", "check_against_measurements": "This method missed its check: for six elements, differences between mean shifts were 0.32 V off, where 0.25 was allowed and predicting no change gives 0.44. That supports a large change's direction, and not its size. The other quantities are unchecked. No measured shift was compared for P. No measured shift was compared for Zr.", "limits": "There is no silicon channel, gate metal or fixed charge, and the layer was put at the interface by hand. The potentials have no explicit long-range electrostatics. PET-MAD's energies favour large dipoles more than r²SCAN's do, so it probably exaggerates differences between layers. The slab's free faces can set its gap. The melt's height is fixed by an assumed volume for each oxide, which the added thickness mostly repeats.", "note": "This is one small glass. Its step scatters from glass to glass by 0.6 to 1.2 V, depending on the layer, so only the mean of many is a prediction. A state's shares are as the DFT code divides it among the atoms, and another division would give other shares.", "zero_of_the_shifts": "The blank only adds HfO₂ to HfO₂, which should shift nothing, yet its vacuum step lies 0.26 ± 0.05 V from that of the stack with no layer, for an unknown cause. So the zero of these shifts is unsure by about that much, and those from the blank were mostly more negative than the measured ones.", "threshold_shift_of_all_cells_V": {"mean": -0.471, "standard_error": 0.108, "cells": 128, "mean_from_the_stack_with_no_layer": -0.206}, "r2SCAN": {"vacuum_step_hafnia_less_silica_eV": 0.471, "slab_gap_eV": 3.531, "highest_filled_state_shares": {"Si": 0.0, "O": 0.95, "Hf": 0.05, "P": 0.0, "Zr": 0.0}, "lowest_empty_state_shares": {"Si": 0.3, "O": 0.67, "Hf": 0.01, "P": 0.0, "Zr": 0.02}, "threshold_shift_V": -2.098, "largest_force_left_eV_per_angstrom": 0.112, "dopants": {"P": {"effective_coordination_number": 3.92, "oxygen_bond_angstrom": 1.537, "share_of_its_oxygens_on_Si": 0.17, "share_of_its_oxygens_on_Hf": 0.67}, "Zr": {"effective_coordination_number": 3.78, "oxygen_bond_angstrom": 1.977, "share_of_its_oxygens_on_Si": 0.0, "share_of_its_oxygens_on_Hf": 0.67}}, "Si_O_Si_bridges": 46, "oxygens_on_one_Si": 4, "O_O_bonds": 0}, "structure_from_the_learned_potentials": {"cell_angstrom": [10.5, 10.5, 30.0], "elements": "Si Si O O Si O O Si O Si Si Si O O O O Si Si O O O O Si O O O O O Si O Si O O O O O Si O Si O Si O O O O O O O O O Si O Si Si Si Si O Si O O O O O Si Si O O O O O O Si O O O O O O Hf O O O O O Hf O O Hf O Hf O O Hf O O O Hf Hf O Hf Hf O O Hf O O O O Hf Hf O Hf Hf Hf O O O O Hf O O O O O O O Hf O Hf Hf O O Hf O O O O Hf Hf Hf O Hf O O O P P Zr O O O O O O O P P P O O O O O O O O Zr O O P O", "tags": "100111101110010111010010101001011010100111000111111010001110000100111010112212212112222221111121121222211212222121211112221111112122212121211122111111111111111111111111111", "positions_angstrom": [[5.728, 3.063, 11.661], [10.06, 7.42, 6.245], [2.42, 7.739, 7.383], [3.538, 8.162, 9.74], [9.186, 0.828, 11.768], [0.6, 3.437, 9.418], [5.982, 5.82, 9.954], [6.4, 3.985, 6.791], [6.81, 8.101, 11.94], [2.933, 1.778, 11.67], [6.996, 1.112, 13.547], [7.18, 6.887, 5.939], [9.618, 8.591, 7.297], [4.496, 2.057, 11.306], [2.889, 2.609, 8.307], [0.68, 9.387, 9.577], [0.529, 3.379, 11.038], [7.14, 4.696, 9.547], [6.654, 5.325, 5.849], [10.456, 4.793, 11.63], [2.307, 5.9, 5.588], [6.117, 7.909, 5.208], [4.701, 5.387, 10.902], [0.992, 3.598, 6.781], [3.98, 4.301, 9.958], [8.722, 7.001, 5.379], [9.966, 7.373, 10.876], [6.251, 1.048, 8.355], [8.091, 9.01, 7.662], [5.21, 4.51, 12.161], [3.432, 8.661, 8.234], [2.239, 0.772, 10.573], [3.02, 1.226, 13.199], [0.709, 1.144, 8.229], [5.726, 10.033, 10.44], [4.889, 4.062, 7.361], [9.362, 5.933, 11.261], [2.571, 5.163, 8.062], [4.986, 8.916, 5.833], [1.706, 8.311, 11.733], [1.606, 0.15, 9.179], [9.972, 9.907, 11.762], [0.806, 8.001, 5.341], [0.138, 6.085, 7.006], [6.625, 2.439, 6.21], [6.138, 10.382, 13.009], [7.923, 0.936, 10.725], [6.684, 3.345, 10.361], [10.104, 2.119, 11.499], [8.528, 5.328, 10.039], [3.217, 7.952, 11.301], [2.778, 10.134, 8.226], [0.312, 8.741, 11.006], [1.266, 2.675, 8.116], [3.678, 4.028, 8.427], [6.469, 0.862, 6.73], [3.646, 6.416, 11.52], [5.704, 9.345, 11.893], [6.592, 2.498, 12.882], [7.447, 4.266, 7.99], [7.717, 10.283, 6.674], [4.834, 8.659, 7.439], [3.55, 8.438, 5.146], [6.936, 0.229, 9.626], [1.484, 5.181, 6.836], [7.299, 7.582, 7.424], [2.004, 3.112, 11.67], [7.895, 9.512, 9.155], [8.585, 0.88, 13.3], [5.354, 0.035, 5.806], [4.219, 8.849, 12.18], [2.321, 7.546, 5.768], [7.548, 2.366, 19.244], [6.126, 0.811, 17.413], [3.661, 4.283, 24.803], [6.107, 7.777, 24.85], [4.967, 0.918, 20.699], [6.426, 6.026, 23.038], [7.543, 0.778, 23.318], [10.293, 4.138, 20.977], [3.706, 6.022, 22.842], [0.956, 6.572, 19.606], [2.583, 9.452, 19.019], [8.96, 9.525, 22.841], [7.544, 4.277, 23.324], [8.914, 7.778, 24.799], [3.66, 0.778, 24.793], [2.295, 7.775, 23.32], [6.102, 0.773, 24.843], [3.334, 2.883, 17.316], [5.23, 7.811, 21.135], [10.26, 0.989, 20.706], [9.081, 9.668, 20.762], [9.71, 2.321, 16.218], [8.908, 0.78, 24.795], [2.51, 7.015, 16.965], [1.234, 8.01, 18.311], [10.208, 6.025, 24.427], [5.903, 6.052, 19.544], [2.295, 4.277, 23.324], [4.96, 9.523, 24.422], [6.425, 2.528, 23.036], [1.18, 9.526, 23.04], [6.462, 4.114, 19.528], [2.411, 2.316, 19.118], [6.106, 4.272, 24.854], [8.056, 5.876, 15.889], [8.954, 2.531, 22.842], [4.957, 6.024, 24.43], [2.292, 0.777, 23.322], [3.705, 2.533, 22.843], [6.68, 7.901, 19.618], [7.546, 7.775, 23.324], [3.786, 2.582, 20.691], [1.176, 6.025, 23.033], [0.337, 8.974, 16.774], [9.939, 6.011, 17.674], [7.971, 7.962, 21.117], [8.993, 2.65, 20.722], [8.912, 4.283, 24.8], [3.708, 9.523, 22.837], [1.175, 2.526, 23.033], [2.524, 0.684, 21.181], [2.762, 7.734, 21.17], [2.501, 4.358, 21.032], [7.658, 7.277, 17.751], [1.328, 0.496, 19.591], [7.753, 0.751, 21.205], [10.207, 9.525, 24.429], [4.148, 6.092, 20.808], [0.857, 7.773, 24.85], [0.851, 0.777, 24.851], [4.957, 2.526, 24.429], [4.989, 4.169, 20.997], [0.855, 4.273, 24.85], [7.612, 4.096, 21.159], [3.664, 7.776, 24.792], [3.912, 9.369, 20.719], [10.206, 2.526, 24.427], [6.627, 7.337, 15.806], [0.673, 1.094, 17.621], [6.495, 0.655, 19.43], [6.431, 9.524, 23.03], [8.954, 6.028, 22.841], [8.322, 6.211, 12.527], [7.375, 7.278, 13.156], [6.769, 0.133, 16.242], [0.982, 4.665, 19.63], [8.272, 10.382, 16.344], [5.342, 9.354, 19.217], [10.085, 3.065, 18.724], [3.206, 1.74, 15.692], [1.328, 3.528, 17.12], [3.482, 5.742, 18.803], [3.394, 9.849, 14.879], [2.744, 0.629, 14.645], [8.474, 5.925, 17.382], [3.666, 6.086, 17.296], [7.858, 9.676, 19.172], [6.602, 1.193, 15.107], [8.037, 8.138, 14.211], [6.198, 6.627, 13.901], [5.007, 6.721, 16.874], [0.13, 9.264, 19.55], [1.176, 0.617, 14.696], [3.65, 4.709, 16.578], [10.24, 0.087, 15.989], [7.786, 4.774, 18.105], [4.841, 2.937, 18.715], [0.124, 2.594, 17.373], [6.13, 9.288, 15.934]]}, "structure_after_r2SCAN": {"cell_angstrom": [10.5, 10.5, 30.0], "elements": "Si Si O O Si O O Si O Si Si Si O O O O Si Si O O O O Si O O O O O Si O Si O O O O O Si O Si O Si O O O O O O O O O Si O Si Si Si Si O Si O O O O O Si Si O O O O O O Si O O O O O O Hf O O O O O Hf O O Hf O Hf O O Hf O O O Hf Hf O Hf Hf O O Hf O O O O Hf Hf O Hf Hf Hf O O O O Hf O O O O O O O Hf O Hf Hf O O Hf O O O O Hf Hf Hf O Hf O O O P P Zr O O O O O O O P P P O O O O O O O O Zr O O P O", "tags": "100111101110010111010010101001011010100111000111111010001110000100111010112212212112222221111121121222211212222121211112221111112122212121211122111111111111111111111111111", "positions_angstrom": [[5.736, 3.042, 11.661], [10.06, 7.42, 6.245], [2.42, 7.739, 7.383], [3.538, 8.151, 9.732], [9.201, 0.845, 11.752], [0.617, 3.449, 9.41], [6.004, 5.806, 9.952], [6.4, 3.985, 6.791], [6.785, 8.03, 11.933], [2.964, 1.772, 11.663], [7.019, 1.083, 13.565], [7.18, 6.887, 5.939], [9.618, 8.591, 7.297], [4.512, 2.058, 11.232], [2.889, 2.609, 8.307], [0.684, 9.376, 9.569], [0.554, 3.385, 11.035], [7.166, 4.69, 9.557], [6.654, 5.325, 5.849], [10.482, 4.802, 11.613], [2.307, 5.9, 5.588], [6.117, 7.909, 5.208], [4.719, 5.382, 10.903], [0.992, 3.598, 6.781], [3.986, 4.317, 9.943], [8.722, 7.001, 5.379], [9.956, 7.382, 10.892], [6.251, 1.048, 8.355], [8.091, 9.01, 7.662], [5.214, 4.488, 12.148], [3.432, 8.661, 8.234], [2.245, 0.76, 10.575], [3.112, 1.251, 13.186], [0.709, 1.144, 8.229], [5.752, 10.018, 10.446], [4.889, 4.062, 7.361], [9.37, 5.925, 11.252], [2.571, 5.163, 8.062], [4.986, 8.916, 5.833], [1.715, 8.304, 11.718], [1.606, 0.148, 9.186], [9.994, 9.926, 11.75], [0.806, 8.001, 5.341], [0.138, 6.085, 7.006], [6.625, 2.439, 6.21], [6.204, 10.33, 13.01], [7.947, 0.945, 10.697], [6.725, 3.344, 10.382], [10.119, 2.128, 11.464], [8.567, 5.33, 9.999], [3.229, 7.948, 11.302], [2.778, 10.134, 8.226], [0.318, 8.741, 11.008], [1.266, 2.675, 8.116], [3.678, 4.028, 8.427], [6.469, 0.862, 6.73], [3.669, 6.416, 11.513], [5.73, 9.311, 11.898], [6.542, 2.452, 12.905], [7.447, 4.266, 7.99], [7.717, 10.283, 6.674], [4.834, 8.659, 7.439], [3.55, 8.438, 5.146], [6.944, 0.228, 9.631], [1.484, 5.181, 6.836], [7.299, 7.582, 7.424], [2.027, 3.104, 11.652], [7.898, 9.51, 9.148], [8.604, 0.918, 13.268], [5.354, 0.035, 5.806], [4.23, 8.854, 12.164], [2.321, 7.546, 5.768], [7.797, 2.222, 19.257], [6.308, 0.679, 17.465], [3.93, 4.062, 24.855], [6.375, 7.556, 24.903], [5.24, 0.762, 20.761], [6.695, 5.804, 23.091], [7.812, 0.556, 23.371], [10.671, 3.78, 21.148], [3.974, 5.801, 22.895], [0.99, 6.17, 19.479], [2.754, 9.185, 19.054], [9.228, 9.304, 22.894], [7.812, 4.056, 23.377], [9.182, 7.557, 24.852], [3.929, 0.557, 24.846], [2.563, 7.554, 23.373], [6.37, 0.552, 24.896], [3.58, 2.714, 17.394], [5.439, 7.62, 21.19], [10.492, 0.752, 20.665], [9.308, 9.458, 20.816], [9.937, 2.292, 16.309], [9.176, 0.558, 24.847], [2.569, 6.744, 17.01], [1.181, 7.704, 18.264], [10.476, 5.804, 24.48], [6.084, 5.898, 19.521], [2.563, 4.056, 23.377], [5.228, 9.302, 24.474], [6.694, 2.306, 23.089], [1.448, 9.305, 23.093], [6.797, 4.004, 19.565], [2.671, 2.152, 19.202], [6.374, 4.051, 24.906], [8.05, 5.798, 15.951], [9.222, 2.31, 22.895], [5.226, 5.803, 24.482], [2.56, 0.556, 23.375], [3.973, 2.312, 22.896], [6.855, 7.75, 19.704], [7.815, 7.554, 23.376], [4.101, 2.4, 20.758], [1.444, 5.804, 23.086], [0.589, 9.017, 16.77], [10.026, 6.584, 17.383], [8.189, 7.76, 21.16], [9.261, 2.43, 20.794], [9.18, 4.062, 24.852], [3.976, 9.302, 22.89], [1.443, 2.305, 23.085], [2.76, 0.427, 21.19], [2.97, 7.468, 21.185], [2.845, 4.164, 21.14], [7.639, 7.325, 17.701], [1.58, 0.233, 19.582], [8.003, 0.572, 21.247], [10.475, 9.304, 24.482], [4.394, 5.885, 20.866], [1.125, 7.552, 24.902], [1.119, 0.556, 24.904], [5.225, 2.305, 24.481], [5.327, 3.971, 21.018], [1.123, 4.052, 24.903], [7.928, 3.936, 21.182], [3.932, 7.555, 24.845], [4.071, 9.145, 20.743], [10.474, 2.305, 24.479], [6.602, 7.257, 15.829], [0.893, 1.013, 17.685], [6.748, 0.494, 19.492], [6.699, 9.303, 23.083], [9.222, 5.806, 22.894], [8.296, 6.14, 12.487], [7.366, 7.208, 13.153], [6.908, 0.044, 16.251], [1.328, 4.319, 19.776], [8.409, 10.292, 16.302], [5.542, 9.216, 19.29], [10.292, 2.962, 18.816], [3.358, 1.634, 15.703], [1.563, 3.45, 17.273], [3.638, 5.503, 18.85], [3.504, 9.786, 14.754], [2.86, 0.588, 14.624], [8.61, 6.088, 17.372], [3.763, 5.878, 17.351], [8.08, 9.502, 19.229], [6.69, 1.129, 15.139], [8.067, 8.059, 14.171], [6.202, 6.543, 13.891], [5.049, 6.616, 16.911], [0.334, 8.988, 19.61], [1.3, 0.602, 14.677], [3.85, 4.523, 16.603], [10.407, 0.073, 16.025], [8.296, 4.946, 18.322], [5.104, 2.833, 18.718], [0.352, 2.513, 17.475], [6.218, 9.229, 15.902]]}, "run_times": ["melt and quench of 2 cells with the learned potential PET-MAD, 64 runs (171 atoms): 2,041 to 5,690 s each on 4 vCPUs (AMD EPYC, Intel Xeon).", "r²SCAN relaxation, 128 runs (171 atoms): 149 to 889 s each on 16 vCPUs (AMD EPYC, Intel Xeon).", "HSE06 single point, 4 runs (171 atoms): 454 to 640 s each on 16 vCPUs (AMD EPYC, Intel Xeon)."]}